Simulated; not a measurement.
{"series": "A dangling bond takes a halogen from a molecule (the etchant: CHF₃; the atom's end groups: none; the atom's bonds to the solid: 3)", "what_changes": "the surface and its site", "about": "These values are gathered from the members' own records, and the series may have further members that aren't given here. A pair of members is compared in the methods that have both. The methods disagree on it if two put it in opposite orders, each by more than any stated margin, and it's otherwise too close to tell if one is within that margin. Signs are counted likewise. A percentage is null where the mean size is within the margin. Agreement between methods doesn't show that they're right.", "quantities": [{"quantity": "the barrier from the lowest earlier minimum on the surface to the saddle, in eV", "methods_and_checks": ["Plane-wave PAW DFT on slabs in the DFT code, with no zero-point terms. A learned potential proposed the structures, r²SCAN+rVV10 converged them, and any other method is a single point on those. For five abstractions of H from silanes and germane by H or Br atoms in the gas, whose measured activation energies are 0.03 to 0.22 eV, r²SCAN+rVV10 and HSE06-D3(BJ) gave no barrier, and CCSD(T) on r²SCAN+rVV10's paths was 67% too low, so all missed our mark. RPBE has no dispersion term, so can put a state that dispersion binds, as it does a large adsorbed molecule, far too high. The methods' agreement is therefore also counted without it. A value “on a cluster” is a hybrid's on the slab, corrected to the named method on a cluster that is cut from it, and so isn't independent of that hybrid's."], "members": [{"member": "Si(100)-(2×1), with one F on each dimer atom; site 1; (*Si)₂(*SiF)Si", "note": "Its own record lists a doubt. One of its states has partly filled levels, and so no true spin state.", "r²SCAN+rVV10": 0.96, "HSE06-D3(BJ)": 1.16, "rev-vdW-DF2": 0.77, "RPBE": 0.94}, {"member": "Si(111), with one F on each top Si atom; site 1; (*Si)₃Si", "note": "Its own record lists a doubt.", "r²SCAN+rVV10": 0.91, "HSE06-D3(BJ)": 1.16, "rev-vdW-DF2": 0.71, "RPBE": 0.82, "ωB97M-V on a cluster": 1.27}], "agreement": {"margin": 0.03, "all methods but RPBE and ωB97M-V on a cluster": {"on_each_member's_sign": {"agree": 2, "disagree": 0}, "on_each_pair's_order": {"agree": 0, "disagree": 0, "too_close_to_tell": 1}}, "all methods": {"on_each_member's_sign": {"agree": 2, "disagree": 0}, "on_each_pair's_order": {"agree": 0, "disagree": 0, "too_close_to_tell": 1}}, "HSE06-D3(BJ) against r²SCAN+rVV10": {"on_each_member's_sign": {"agree": 2, "disagree": 0}, "on_each_pair's_order": {"agree": 0, "disagree": 0, "too_close_to_tell": 1}, "mean_difference": 0.225, "mean_absolute_difference_as_percent_of_the_mean_size": 24.1, "mean_absolute_difference_in_changes_between_members_as_percent_of_their_mean_size": 100.0}, "rev-vdW-DF2 against r²SCAN+rVV10": {"on_each_member's_sign": {"agree": 2, "disagree": 0}, "on_each_pair's_order": {"agree": 1, "disagree": 0}, "mean_difference": -0.195, "mean_absolute_difference_as_percent_of_the_mean_size": 20.9, "mean_absolute_difference_in_changes_between_members_as_percent_of_their_mean_size": 20.0}, "RPBE against r²SCAN+rVV10": {"on_each_member's_sign": {"agree": 2, "disagree": 0}, "on_each_pair's_order": {"agree": 1, "disagree": 0}, "mean_difference": -0.055, "mean_absolute_difference_as_percent_of_the_mean_size": 5.9, "mean_absolute_difference_in_changes_between_members_as_percent_of_their_mean_size": 140.0}}}, {"quantity": "the largest rise on the whole way from the reactants to the products, any desorption included, in eV", "methods_and_checks": ["Plane-wave PAW DFT on slabs in the DFT code, with no zero-point terms. A learned potential proposed the structures, r²SCAN+rVV10 converged them, and any other method is a single point on those. For five abstractions of H from silanes and germane by H or Br atoms in the gas, whose measured activation energies are 0.03 to 0.22 eV, r²SCAN+rVV10 and HSE06-D3(BJ) gave no barrier, and CCSD(T) on r²SCAN+rVV10's paths was 67% too low, so all missed our mark. RPBE has no dispersion term, so can put a state that dispersion binds, as it does a large adsorbed molecule, far too high. The methods' agreement is therefore also counted without it. A value “on a cluster” is a hybrid's on the slab, corrected to the named method on a cluster that is cut from it, and so isn't independent of that hybrid's."], "members": [{"member": "Si(100)-(2×1), with one F on each dimer atom; site 1; (*Si)₂(*SiF)Si", "note": "Its own record lists a doubt. One of its states has partly filled levels, and so no true spin state.", "r²SCAN+rVV10": 0.96, "HSE06-D3(BJ)": 1.16, "rev-vdW-DF2": 0.77, "RPBE": 1.12}, {"member": "Si(111), with one F on each top Si atom; site 1; (*Si)₃Si", "note": "Its own record lists a doubt.", "r²SCAN+rVV10": 0.91, "HSE06-D3(BJ)": 1.16, "rev-vdW-DF2": 0.71, "RPBE": 0.93, "ωB97M-V on a cluster": 1.27}], "agreement": {"margin": 0.03, "all methods but RPBE and ωB97M-V on a cluster": {"on_each_member's_sign": {"agree": 2, "disagree": 0}, "on_each_pair's_order": {"agree": 0, "disagree": 0, "too_close_to_tell": 1}}, "all methods": {"on_each_member's_sign": {"agree": 2, "disagree": 0}, "on_each_pair's_order": {"agree": 0, "disagree": 0, "too_close_to_tell": 1}}, "HSE06-D3(BJ) against r²SCAN+rVV10": {"on_each_member's_sign": {"agree": 2, "disagree": 0}, "on_each_pair's_order": {"agree": 0, "disagree": 0, "too_close_to_tell": 1}, "mean_difference": 0.225, "mean_absolute_difference_as_percent_of_the_mean_size": 24.1, "mean_absolute_difference_in_changes_between_members_as_percent_of_their_mean_size": 100.0}, "rev-vdW-DF2 against r²SCAN+rVV10": {"on_each_member's_sign": {"agree": 2, "disagree": 0}, "on_each_pair's_order": {"agree": 1, "disagree": 0}, "mean_difference": -0.195, "mean_absolute_difference_as_percent_of_the_mean_size": 20.9, "mean_absolute_difference_in_changes_between_members_as_percent_of_their_mean_size": 20.0}, "RPBE against r²SCAN+rVV10": {"on_each_member's_sign": {"agree": 2, "disagree": 0}, "on_each_pair's_order": {"agree": 1, "disagree": 0}, "mean_difference": 0.09, "mean_absolute_difference_as_percent_of_the_mean_size": 9.6, "mean_absolute_difference_in_changes_between_members_as_percent_of_their_mean_size": 280.0}}}, {"quantity": "the saddle's energy from the gas, in eV", "methods_and_checks": ["Plane-wave PAW DFT on slabs in the DFT code, with no zero-point terms. A learned potential proposed the structures, r²SCAN+rVV10 converged them, and any other method is a single point on those. For five abstractions of H from silanes and germane by H or Br atoms in the gas, whose measured activation energies are 0.03 to 0.22 eV, r²SCAN+rVV10 and HSE06-D3(BJ) gave no barrier, and CCSD(T) on r²SCAN+rVV10's paths was 67% too low, so all missed our mark. RPBE has no dispersion term, so can put a state that dispersion binds, as it does a large adsorbed molecule, far too high. The methods' agreement is therefore also counted without it. A value “on a cluster” is a hybrid's on the slab, corrected to the named method on a cluster that is cut from it, and so isn't independent of that hybrid's."], "members": [{"member": "Si(100)-(2×1), with one F on each dimer atom; site 1; (*Si)₂(*SiF)Si", "note": "Its own record lists a doubt. One of its states has partly filled levels, and so no true spin state.", "r²SCAN+rVV10": 0.63, "HSE06-D3(BJ)": 0.93, "rev-vdW-DF2": 0.53, "RPBE": 1.12}, {"member": "Si(111), with one F on each top Si atom; site 1; (*Si)₃Si", "note": "Its own record lists a doubt.", "r²SCAN+rVV10": 0.68, "HSE06-D3(BJ)": 0.99, "rev-vdW-DF2": 0.53, "RPBE": 0.93, "ωB97M-V on a cluster": 1.1}], "agreement": {"margin": 0.03, "all methods but RPBE and ωB97M-V on a cluster": {"on_each_member's_sign": {"agree": 2, "disagree": 0}, "on_each_pair's_order": {"agree": 0, "disagree": 0, "too_close_to_tell": 1}}, "all methods": {"on_each_member's_sign": {"agree": 2, "disagree": 0}, "on_each_pair's_order": {"agree": 0, "disagree": 1}}, "HSE06-D3(BJ) against r²SCAN+rVV10": {"on_each_member's_sign": {"agree": 2, "disagree": 0}, "on_each_pair's_order": {"agree": 1, "disagree": 0}, "mean_difference": 0.305, "mean_absolute_difference_as_percent_of_the_mean_size": 46.6, "mean_absolute_difference_in_changes_between_members_as_percent_of_their_mean_size": 20.0}, "rev-vdW-DF2 against r²SCAN+rVV10": {"on_each_member's_sign": {"agree": 2, "disagree": 0}, "on_each_pair's_order": {"agree": 0, "disagree": 0, "too_close_to_tell": 1}, "mean_difference": -0.125, "mean_absolute_difference_as_percent_of_the_mean_size": 19.1, "mean_absolute_difference_in_changes_between_members_as_percent_of_their_mean_size": 100.0}, "RPBE against r²SCAN+rVV10": {"on_each_member's_sign": {"agree": 2, "disagree": 0}, "on_each_pair's_order": {"agree": 0, "disagree": 1}, "mean_difference": 0.37, "mean_absolute_difference_as_percent_of_the_mean_size": 56.5, "mean_absolute_difference_in_changes_between_members_as_percent_of_their_mean_size": 480.0}}}, {"quantity": "the adsorption energy, in eV", "methods_and_checks": ["Plane-wave PAW DFT on slabs in the DFT code, with no zero-point terms. A learned potential proposed the structures, r²SCAN+rVV10 converged them, and any other method is a single point on those. For five abstractions of H from silanes and germane by H or Br atoms in the gas, whose measured activation energies are 0.03 to 0.22 eV, r²SCAN+rVV10 and HSE06-D3(BJ) gave no barrier, and CCSD(T) on r²SCAN+rVV10's paths was 67% too low, so all missed our mark. RPBE has no dispersion term, so can put a state that dispersion binds, as it does a large adsorbed molecule, far too high. The methods' agreement is therefore also counted without it. A value “on a cluster” is a hybrid's on the slab, corrected to the named method on a cluster that is cut from it, and so isn't independent of that hybrid's."], "members": [{"member": "Si(100)-(2×1), with one F on each dimer atom; site 1; (*Si)₂(*SiF)Si", "note": "Its own record lists a doubt. One of its states has partly filled levels, and so no true spin state.", "r²SCAN+rVV10": -0.33, "CCSD(T) on a cluster": -0.22, "HSE06-D3(BJ)": -0.23, "rev-vdW-DF2": -0.25, "RPBE": 0.18, "ωB97M-V on a cluster": -0.23}, {"member": "Si(111), with one F on each top Si atom; site 1; (*Si)₃Si", "note": "Its own record lists a doubt.", "r²SCAN+rVV10": -0.23, "CCSD(T) on a cluster": -0.16, "HSE06-D3(BJ)": -0.17, "rev-vdW-DF2": -0.18, "RPBE": 0.11, "ωB97M-V on a cluster": -0.17}], "agreement": {"margin": 0.03, "all methods but CCSD(T) on a cluster and RPBE and ωB97M-V on a cluster": {"on_each_member's_sign": {"agree": 2, "disagree": 0}, "on_each_pair's_order": {"agree": 1, "disagree": 0}}, "all methods": {"on_each_member's_sign": {"agree": 0, "disagree": 2}, "on_each_pair's_order": {"agree": 0, "disagree": 1}}, "HSE06-D3(BJ) against r²SCAN+rVV10": {"on_each_member's_sign": {"agree": 2, "disagree": 0}, "on_each_pair's_order": {"agree": 1, "disagree": 0}, "mean_difference": 0.08, "mean_absolute_difference_as_percent_of_the_mean_size": 28.6, "mean_absolute_difference_in_changes_between_members_as_percent_of_their_mean_size": 40.0}, "rev-vdW-DF2 against r²SCAN+rVV10": {"on_each_member's_sign": {"agree": 2, "disagree": 0}, "on_each_pair's_order": {"agree": 1, "disagree": 0}, "mean_difference": 0.065, "mean_absolute_difference_as_percent_of_the_mean_size": 23.2, "mean_absolute_difference_in_changes_between_members_as_percent_of_their_mean_size": 30.0}, "CCSD(T) on a cluster against r²SCAN+rVV10": {"on_each_member's_sign": {"agree": 2, "disagree": 0}, "on_each_pair's_order": {"agree": 1, "disagree": 0}, "mean_difference": 0.09, "mean_absolute_difference_as_percent_of_the_mean_size": 32.1, "mean_absolute_difference_in_changes_between_members_as_percent_of_their_mean_size": 40.0}, "RPBE against r²SCAN+rVV10": {"on_each_member's_sign": {"agree": 0, "disagree": 2}, "on_each_pair's_order": {"agree": 0, "disagree": 1}, "mean_difference": 0.425, "mean_absolute_difference_as_percent_of_the_mean_size": 151.8, "mean_absolute_difference_in_changes_between_members_as_percent_of_their_mean_size": 170.0}, "ωB97M-V on a cluster against r²SCAN+rVV10": {"on_each_member's_sign": {"agree": 2, "disagree": 0}, "on_each_pair's_order": {"agree": 1, "disagree": 0}, "mean_difference": 0.08, "mean_absolute_difference_as_percent_of_the_mean_size": 28.6, "mean_absolute_difference_in_changes_between_members_as_percent_of_their_mean_size": 40.0}}}, {"quantity": "the reaction energy, in eV", "methods_and_checks": ["Plane-wave PAW DFT on slabs in the DFT code, with no zero-point terms. A learned potential proposed the structures, r²SCAN+rVV10 converged them, and any other method is a single point on those. For five abstractions of H from silanes and germane by H or Br atoms in the gas, whose measured activation energies are 0.03 to 0.22 eV, r²SCAN+rVV10 and HSE06-D3(BJ) gave no barrier, and CCSD(T) on r²SCAN+rVV10's paths was 67% too low, so all missed our mark. RPBE has no dispersion term, so can put a state that dispersion binds, as it does a large adsorbed molecule, far too high. The methods' agreement is therefore also counted without it. A value “on a cluster” is a hybrid's on the slab, corrected to the named method on a cluster that is cut from it, and so isn't independent of that hybrid's."], "members": [{"member": "Si(100)-(2×1), with one F on each dimer atom; site 1; (*Si)₂(*SiF)Si", "note": "Its own record lists a doubt. One of its states has partly filled levels, and so no true spin state.", "r²SCAN+rVV10": -0.28, "CCSD(T) on a cluster": -0.21, "HSE06-D3(BJ)": -0.12, "rev-vdW-DF2": -0.19, "RPBE": -0.19, "ωB97M-V on a cluster": -0.22}, {"member": "Si(111), with one F on each top Si atom; site 1; (*Si)₃Si", "note": "Its own record lists a doubt.", "r²SCAN+rVV10": -0.29, "CCSD(T) on a cluster": -0.21, "HSE06-D3(BJ)": -0.12, "rev-vdW-DF2": -0.21, "RPBE": -0.19, "ωB97M-V on a cluster": -0.22}], "agreement": {"margin": 0.03, "all methods but CCSD(T) on a cluster and RPBE and ωB97M-V on a cluster": {"on_each_member's_sign": {"agree": 2, "disagree": 0}, "on_each_pair's_order": {"agree": 0, "disagree": 0, "too_close_to_tell": 1}}, "all methods": {"on_each_member's_sign": {"agree": 2, "disagree": 0}, "on_each_pair's_order": {"agree": 0, "disagree": 0, "too_close_to_tell": 1}}, "HSE06-D3(BJ) against r²SCAN+rVV10": {"on_each_member's_sign": {"agree": 2, "disagree": 0}, "on_each_pair's_order": {"agree": 0, "disagree": 0, "too_close_to_tell": 1}, "mean_difference": 0.165, "mean_absolute_difference_as_percent_of_the_mean_size": 57.9, "mean_absolute_difference_in_changes_between_members_as_percent_of_their_mean_size": null}, "rev-vdW-DF2 against r²SCAN+rVV10": {"on_each_member's_sign": {"agree": 2, "disagree": 0}, "on_each_pair's_order": {"agree": 0, "disagree": 0, "too_close_to_tell": 1}, "mean_difference": 0.085, "mean_absolute_difference_as_percent_of_the_mean_size": 29.8, "mean_absolute_difference_in_changes_between_members_as_percent_of_their_mean_size": null}, "CCSD(T) on a cluster against r²SCAN+rVV10": {"on_each_member's_sign": {"agree": 2, "disagree": 0}, "on_each_pair's_order": {"agree": 0, "disagree": 0, "too_close_to_tell": 1}, "mean_difference": 0.075, "mean_absolute_difference_as_percent_of_the_mean_size": 26.3, "mean_absolute_difference_in_changes_between_members_as_percent_of_their_mean_size": null}, "RPBE against r²SCAN+rVV10": {"on_each_member's_sign": {"agree": 2, "disagree": 0}, "on_each_pair's_order": {"agree": 0, "disagree": 0, "too_close_to_tell": 1}, "mean_difference": 0.095, "mean_absolute_difference_as_percent_of_the_mean_size": 33.3, "mean_absolute_difference_in_changes_between_members_as_percent_of_their_mean_size": null}, "ωB97M-V on a cluster against r²SCAN+rVV10": {"on_each_member's_sign": {"agree": 2, "disagree": 0}, "on_each_pair's_order": {"agree": 0, "disagree": 0, "too_close_to_tell": 1}, "mean_difference": 0.065, "mean_absolute_difference_as_percent_of_the_mean_size": 22.8, "mean_absolute_difference_in_changes_between_members_as_percent_of_their_mean_size": null}}}]}